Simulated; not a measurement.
{"material": "amorphous Ta₇₆Ti₂₄", "nominal_atomic_percent": {"Ta": 76.0, "Ti": 24.0}, "how_its_cells_were_made": "The learned potential PET-MAD-S 1.6 cooled 6 melts of about 100 atoms (starting temperature 2500 to 3000 K) at 61 to 210 K/ps, with its pressure corrected to DFT's, to 45% of their starting temperature, and then to 300 K in a few ps. VASP, in r²SCAN at one k-point, without spin, then relaxed each glass's atoms and volume at 0 K. So fast a quench leaves more disorder than a real glass has, and the composition may really crystallise or unmix.", "cell": "Number 2 of 6. One cell's values scatter about the glass's.", "atoms_in_the_cell": {"Ta": 76, "Ti": 24}, "structure": {"method": "A learned potential's quench, relaxed in r²SCAN by VASP.", "cubic_cell_side_angstrom": 12.227, "positions_angstrom": {"Ta": [[2.29, 9.14, 2.77], [11.35, 12.15, 4.09], [2.65, 4.47, 3.22], [3.14, 6.17, 10.56], [4.26, 9.08, 10.15], [7.0, 8.79, 5.01], [2.39, 3.36, 10.15], [7.55, 1.76, 7.53], [11.14, 5.21, 6.78], [9.2, 8.06, 2.68], [5.9, 9.4, 7.76], [7.93, 5.72, 1.3], [7.24, 6.11, 4.32], [1.14, 0.85, 10.92], [6.87, 11.51, 6.06], [2.05, 5.71, 6.03], [2.13, 8.77, 11.93], [0.98, 11.33, 1.76], [8.64, 1.08, 4.48], [0.92, 5.95, 12.1], [4.84, 11.8, 8.84], [7.75, 11.38, 8.81], [5.55, 6.8, 9.21], [10.01, 7.18, 8.62], [6.12, 2.24, 5.29], [1.99, 8.51, 5.51], [10.0, 8.22, 11.56], [10.49, 10.13, 9.21], [1.56, 10.34, 9.33], [12.17, 8.4, 1.3], [4.9, 4.71, 5.14], [0.59, 1.11, 6.03], [4.79, 7.21, 6.47], [12.15, 7.82, 7.14], [3.62, 4.87, 8.06], [3.12, 11.31, 11.76], [12.18, 3.33, 11.89], [3.04, 2.8, 5.57], [1.83, 11.22, 4.7], [3.64, 4.16, 0.3], [8.75, 10.96, 11.54], [3.84, 7.07, 4.0], [0.4, 3.86, 4.85], [4.27, 1.52, 10.96], [4.66, 9.76, 1.13], [6.59, 3.27, 0.48], [5.31, 5.05, 2.33], [11.97, 10.62, 11.55], [4.17, 0.27, 5.61], [6.04, 7.83, 2.45], [4.51, 2.36, 2.9], [8.88, 9.39, 7.05], [9.78, 12.0, 6.74], [10.44, 2.42, 6.7], [7.45, 8.43, 0.22], [7.84, 8.71, 9.71], [7.09, 1.34, 10.65], [6.08, 10.81, 11.09], [5.55, 4.06, 10.21], [6.23, 0.12, 3.49], [8.44, 0.88, 1.42], [0.85, 5.51, 8.89], [8.9, 4.19, 8.53], [7.99, 5.98, 10.52], [11.97, 0.31, 8.64], [11.45, 3.05, 9.34], [2.33, 1.81, 0.95], [2.98, 6.75, 1.46], [9.71, 3.4, 1.42], [10.46, 0.86, 11.51], [9.98, 5.34, 3.52], [6.31, 4.49, 7.55], [0.16, 7.96, 10.13], [9.73, 7.38, 5.4], [0.6, 6.68, 3.67], [0.02, 10.52, 6.73]], "Ti": [[1.49, 1.68, 3.42], [10.74, 5.42, 10.54], [11.58, 1.25, 1.54], [7.49, 3.37, 3.13], [9.46, 1.24, 9.19], [3.54, 11.96, 2.65], [10.29, 10.69, 1.71], [5.44, 6.49, 12.06], [7.35, 10.39, 2.07], [5.62, 0.49, 0.84], [2.62, 7.71, 8.33], [10.62, 6.02, 0.92], [9.14, 10.46, 4.34], [4.7, 2.22, 7.99], [0.23, 4.24, 2.1], [9.02, 3.33, 11.15], [2.46, 0.59, 8.11], [4.58, 9.97, 4.41], [11.76, 9.35, 4.04], [3.3, 10.22, 7.13], [7.6, 6.89, 7.23], [1.29, 3.16, 7.59], [8.53, 4.22, 5.78], [10.6, 2.62, 3.84]]}}, "density": {"method": "The volume that VASP's r²SCAN gave after the learned potential's quench.", "known_error": "Against 31 measured amorphous metals it was 3% high on average, and its root-mean-square error in a change was 9%.", "g_per_cm3": 13.5}, "resistivity": {"method": "Calculated by the Kubo–Greenwood formula, in r²SCAN without spin, by our plane-wave PAW DFT code, at 500 eV on a shifted 3×3×3 mesh. The formula's delta function is broadened to a half-width of 0.1 eV at 1/e of its height. The conductivity is averaged over the axes. The structure is VASP's relaxed one, with no thermal motion, so the temperature enters only by the Fermi function. Spin–orbit coupling, localisation beyond the cell, and a real sample's impurities, voids and surfaces are left out.", "known_error": "It narrowly missed our bar on 93 measured amorphous metals with under 40% of Mn, Fe and Co. It was about 10% low on average, and the root-mean-square error of the logarithm was 26% (32% among films), against 53% for one constant. By a split made afterwards, the 71 that are based on transition metals give 21% against 28%, with 83% of clearly different pairs in the right order, where our bar is 85%. All ten that measure over 300 µΩ cm came out at 0.4 to 0.7 of that. Only one of the 93 held nitrogen, and none was a boride or phosphide of an early transition metal.", "at_300_k_microohm_cm": 144.0, "at_other_broadenings_microohm_cm": {"0.05 eV": 142.0, "0.2 eV": 142.0, "0.4 eV": 134.0}, "notes_on_the_results": {"cautions": ["Among the checked alloys that were calculated at 100 to 200 µΩ cm, one constant did as well as this method (22%), so a small difference from another such alloy may not be real."]}}, "density_of_states": {"method": "Our sums over the same levels, in r²SCAN without spin, by our plane-wave PAW DFT code, each broadened by exp(−x²/s²) with s = 0.15 eV, and counting both spins.", "known_error": "It wasn't checked against measurements. A measured Sommerfeld coefficient is larger than the bare one, by the electrons' coupling to vibrations and spins.", "at_the_fermi_level_per_ev_and_atom": 0.98}, "run_times": ["r²SCAN ground state and Kubo–Greenwood sums in our DFT code (100 atoms): 391 s on 16 vCPUs (AMD EPYC)."]}